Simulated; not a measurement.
{"material": "NbRh on InAs(001)", "family": "metallic compounds on III–V and II–VI semiconductors", "design": {"semiconductor": "InAs", "face": "(001)", "contact": "NbRh"}, "name": "NbRh on InAs(001)", "semiconductor": "InAs", "semiconductor_face": "(001)", "contact": "NbRh", "contact_structure": "relaxed from COD 2310202", "contact_space_group": "P4/mmm", "spin": "none, so any magnetic order is left out", "terminating_element": null, "segregated_element": null, "method": "Periodic cells of alternating semiconductor and contact, each with two interfaces and its own orientation of the contact, which takes the strain. The learned potential PET-MAD chose each cell's endings and arrangement. Our DFT code then relaxed all but the semiconductor's middle in r²SCAN (PAW, 480 eV). A barrier joins r²SCAN's Fermi level to the bulk's HSE06 band edges through the electrostatic potential in that middle, with spin–orbit coupling in the valence edge. It and the interface energy are means of the cell's two interfaces. The interface energy is against the bulk semiconductor and the strained contact, whose strain energy is the learned potential's, at the chemical potentials given, which are in the middle of any range that is left free, and against the pure element for any added atoms. That with no reservoir has each cell at the potentials that favour it least, of those that the two crystals allow. A relaxation has settled once its forces are under 0.12 eV/Å and the next step promises under 0.03 eV, or once they are under 0.35 eV/Å and two steps have gained under 0.03 eV.", "check_against_measurements": {"summary": "This method failed its comparison with measurements on such contacts. Against 47 published barriers of cleanly laid contacts on III–V crystals, nearly all pure metals and two on an antimony-covered face, it was 0.30 eV off (root mean square), and 0.19 eV too low on average. The difference between two contacts on one crystal was 0.22 eV off, which is worse than the 0.17 eV of predicting none, though the difference between two semiconductors under one metal did beat that. These compounds, the ordered alloys and interface energies are unchecked. So these values are this method's, and aren't known to be a real contact's.", "properties": {}}, "notes": ["arsenic's chemical potential is against its layers as r²SCAN relaxed them, which lie much further apart than in grey arsenic", "every interface is clean and at 0 K; the search lets the outer 3 to 4 Å of each crystal mix, which for a reactive metal can take up most or all of the contact, as that may be only 11 Å thick", "the search is short and can miss the lowest arrangement, and the barriers have no image lowering or band bending", "the k-mesh is shifted to leave out the zone's centre, so states at a band's very edge aren't sampled; a negative barrier means that the Fermi level lies in the band, and its size is rough", "VASP supplied the band edges' small steps from the k-mesh to the true extrema, and the spin–orbit shift"], "caution": "Some of these results are doubtful; see the notes after them.", "electron_barrier_eV": -0.22, "hole_barrier_eV": 0.47, "hse06_band_gap_eV": 0.25, "interface_energy_J_per_m2": 0.64, "interface_energy_with_no_reservoir_J_per_m2": 0.92, "values_are": "means over the cells", "cells_without_a_result": 0, "barrier_standard_error_eV": 0.1, "barrier_standard_error_is": "from the 0.14 eV by which such a contact's cells usually scatter", "chemical_potentials_against_the_elements_eV": {"In": -0.39, "As": -0.39, "Nb": -0.45, "Rh": -0.45}, "cells": [{"contact_face": "(001)", "contact_strains_percent": [1.1, 1.1], "area_angstrom2": 74.6, "formula": "As36In32Nb27Rh32", "electron_barrier_eV": -0.27, "hole_barrier_eV": 0.52, "interface_energy_J_per_m2": 0.53, "rough_electron_barriers_at_the_semiconductors_upper_and_lower_faces_from_the_field_in_its_middle_eV": [-0.34, -0.2], "k_mesh": [4, 4, 1], "largest_force_eV_per_angstrom": 0.094, "relaxation_settled": true, "thickest_mixed_layer_angstrom": 0.0, "contact_atoms": 59, "contact_atoms_over_3.6_angstrom_from_the_semiconductors": 32, "structure_from_the_learned_potential": {"lattice_angstrom": [[8.638, 0.0, 0.0], [0.0, 8.638, 0.0], [-3.615, 0.464, 37.521]], "species": ["Nb", "Nb", "Nb", "Nb", "Nb", "Nb", "Nb", "Nb", "Nb", "Rh", "Rh", "Rh", "Rh", "Rh", "Rh", "Rh", "Rh", "Rh", "As", "As", "As", "As", "In", "In", "In", "In", "As", "As", "As", "As", "In", "In", "In", "In", "As", "As", "As", "As", "In", "In", "In", "In", "As", "As", "As", "As", "In", "In", "In", "In", "As", "As", "As", "As", "In", "In", "In", "In", "As", "As", "As", "As", "In", "In", "In", "In", "As", "As", "As", "As", "In", "In", "In", "In", "As", "As", "As", "As", "In", "In", "In", "In", "As", "As", "As", "As", "Rh", "Rh", "Rh", "Rh", "Rh", "Nb", "Nb", "Nb", "Nb", "Nb", "Nb", "Nb", "Nb", "Nb", "Rh", "Rh", "Rh", "Rh", "Rh", "Rh", "Rh", "Rh", "Rh", "Nb", "Nb", "Nb", "Nb", "Nb", "Nb", "Nb", "Nb", "Nb", "Rh", "Rh", "Rh", "Rh", "Rh", "Rh", "Rh", "Rh", "Rh"], "cartesian_positions_angstrom": [[6.519, 2.209, -16.27], [6.507, 4.997, -16.036], [6.514, 7.877, -16.004], [3.586, 2.189, -16.007], [0.732, 2.18, -16.027], [3.562, 7.864, -15.911], [3.577, 5.023, -15.935], [0.744, 5.017, -15.951], [0.756, 7.866, -15.921], [5.119, 0.772, -14.262], [5.122, 3.491, -14.198], [7.85, 0.774, -14.23], [7.856, 3.49, -14.179], [5.088, 6.46, -14.033], [7.886, 6.459, -14.016], [2.168, 0.724, -14.007], [2.171, 3.562, -13.984], [2.172, 6.467, -13.702], [0.484, 4.827, -12.689], [3.867, 8.117, -12.706], [3.861, 4.826, -12.692], [0.478, 8.113, -12.698], [6.479, 2.114, -12.06], [2.173, 2.145, -11.628], [6.482, 6.454, -11.6], [2.169, 6.468, -10.84], [6.478, 0.07, -10.126], [6.478, 4.201, -10.13], [2.163, 4.106, -9.718], [2.163, 0.196, -9.722], [8.506, 4.283, -8.403], [4.452, 4.284, -8.4], [4.449, 0.028, -8.395], [8.509, 0.027, -8.4], [4.34, 6.474, -6.908], [4.35, 2.156, -6.849], [-0.019, 6.474, -6.911], [-0.03, 2.156, -6.851], [6.478, 2.16, -5.344], [6.478, 6.478, -5.344], [2.16, 2.16, -5.344], [2.16, 6.478, -5.344], [6.478, 4.319, -3.818], [6.478, 0.0, -3.818], [2.16, 4.319, -3.818], [2.16, 0.0, -3.818], [0.0, 0.0, -2.29], [0.0, 4.319, -2.29], [4.319, 0.0, -2.29], [4.319, 4.319, -2.29], [0.0, 2.16, -0.764], [0.0, 6.478, -0.764], [4.319, 2.16, -0.764], [4.319, 6.478, -0.764], [2.16, 6.478, 0.764], [2.16, 2.16, 0.764], [6.478, 6.478, 0.764], [6.478, 2.16, 0.764], [2.16, 0.0, 2.29], [2.16, 4.319, 2.29], [6.478, 0.0, 2.29], [6.478, 4.319, 2.29], [4.319, 4.319, 3.818], [4.319, 0.0, 3.818], [0.0, 4.319, 3.818], [0.0, 0.0, 3.818], [4.319, 6.478, 5.344], [4.319, 2.16, 5.344], [0.0, 6.478, 5.344], [0.0, 2.16, 5.344], [6.478, 2.144, 6.874], [6.497, 6.498, 6.847], [2.159, 2.143, 6.874], [2.14, 6.497, 6.847], [6.536, 8.625, 8.418], [2.093, 8.623, 8.419], [2.209, 4.337, 8.412], [6.431, 4.337, 8.413], [4.313, 8.39, 9.848], [0.001, 4.292, 9.858], [4.319, 4.985, 9.942], [8.633, 8.518, 10.166], [6.819, 1.579, 11.885], [1.811, 1.579, 11.89], [6.859, 6.615, 11.884], [1.771, 6.615, 11.888], [4.318, 6.814, 11.984], [1.518, 4.083, 12.054], [7.119, 4.084, 12.052], [4.317, 1.221, 12.145], [4.319, 3.992, 12.404], [-0.006, 8.414, 13.365], [5.809, 8.343, 13.819], [-0.0, 2.606, 13.839], [2.822, 8.344, 13.821], [0.003, 5.554, 13.842], [2.871, 5.498, 14.085], [5.769, 5.497, 14.083], [2.825, 2.602, 14.147], [5.813, 2.598, 14.143], [1.381, 4.062, 15.871], [1.384, 1.115, 15.753], [1.391, 6.99, 15.753], [7.257, 4.059, 15.863], [7.26, 1.112, 15.747], [7.252, 6.987, 15.748], [4.319, 4.05, 15.955], [4.32, 1.102, 15.792], [4.32, 6.988, 15.808], [-0.009, 2.544, 17.728], [-0.006, 8.376, 17.745], [-0.01, 5.569, 17.721], [5.804, 2.526, 17.709], [5.79, 8.37, 17.718], [5.806, 5.571, 17.703], [2.835, 2.523, 17.707], [2.848, 8.373, 17.726], [2.836, 5.576, 17.706], [1.408, 4.076, 19.554], [1.413, 1.145, 19.682], [1.426, 6.933, 19.679], [7.194, 4.063, 19.589], [7.196, 1.159, 19.688], [7.196, 6.932, 19.673], [4.342, 4.072, 19.498], [4.341, 1.139, 19.625], [4.33, 6.928, 19.632]]}, "structure_relaxed_in_r2scan": {"lattice_angstrom": [[8.638, 0.0, 0.0], [0.0, 8.638, 0.0], [-3.609, 0.471, 37.584]], "species": ["Nb", "Nb", "Nb", "Nb", "Nb", "Nb", "Nb", "Nb", "Nb", "Rh", "Rh", "Rh", "Rh", "Rh", "Rh", "Rh", "Rh", "Rh", "As", "As", "As", "As", "In", "In", "In", "In", "As", "As", "As", "As", "In", "In", "In", "In", "As", "As", "As", "As", "In", "In", "In", "In", "As", "As", "As", "As", "In", "In", "In", "In", "As", "As", "As", "As", "In", "In", "In", "In", "As", "As", "As", "As", "In", "In", "In", "In", "As", "As", "As", "As", "In", "In", "In", "In", "As", "As", "As", "As", "In", "In", "In", "In", "As", "As", "As", "As", "Rh", "Rh", "Rh", "Rh", "Rh", "Nb", "Nb", "Nb", "Nb", "Nb", "Nb", "Nb", "Nb", "Nb", "Rh", "Rh", "Rh", "Rh", "Rh", "Rh", "Rh", "Rh", "Rh", "Nb", "Nb", "Nb", "Nb", "Nb", "Nb", "Nb", "Nb", "Nb", "Rh", "Rh", "Rh", "Rh", "Rh", "Rh", "Rh", "Rh", "Rh"], "cartesian_positions_angstrom": [[6.502, 2.212, -16.322], [6.496, 4.977, -16.119], [6.491, 7.956, -16.059], [3.619, 2.178, -16.078], [0.707, 2.181, -16.1], [3.584, 7.901, -15.953], [3.594, 5.007, -15.989], [0.73, 5.011, -16.007], [0.74, 7.898, -15.949], [5.127, 0.817, -14.265], [5.138, 3.493, -14.269], [7.844, 0.82, -14.269], [7.839, 3.494, -14.269], [5.088, 6.466, -14.125], [7.878, 6.462, -14.12], [2.167, 0.719, -14.062], [2.16, 3.572, -14.078], [2.162, 6.46, -13.796], [0.474, 4.827, -12.792], [3.865, 8.114, -12.786], [3.855, 4.824, -12.801], [0.461, 8.12, -12.786], [6.493, 2.118, -12.094], [2.157, 2.166, -11.707], [6.484, 6.464, -11.702], [2.168, 6.487, -10.94], [6.475, 0.068, -10.139], [6.478, 4.216, -10.153], [2.162, 4.127, -9.745], [2.158, 0.205, -9.743], [8.507, 4.286, -8.42], [4.452, 4.287, -8.417], [4.444, 0.031, -8.413], [8.508, 0.031, -8.414], [4.339, 6.477, -6.904], [4.348, 2.16, -6.848], [-0.02, 6.476, -6.905], [-0.029, 2.16, -6.849], [6.478, 2.16, -5.344], [6.478, 6.478, -5.344], [2.16, 2.16, -5.344], [2.16, 6.478, -5.344], [6.478, 4.319, -3.818], [6.478, 0.0, -3.818], [2.16, 4.319, -3.818], [2.16, 0.0, -3.818], [0.0, 0.0, -2.29], [0.0, 4.319, -2.29], [4.319, 0.0, -2.29], [4.319, 4.319, -2.29], [0.0, 2.16, -0.764], [0.0, 6.478, -0.764], [4.319, 2.16, -0.764], [4.319, 6.478, -0.764], [2.16, 6.478, 0.764], [2.16, 2.16, 0.764], [6.478, 6.478, 0.764], [6.478, 2.16, 0.764], [2.16, 0.0, 2.29], [2.16, 4.319, 2.29], [6.478, 0.0, 2.29], [6.478, 4.319, 2.29], [4.319, 4.319, 3.818], [4.319, 0.0, 3.818], [0.0, 4.319, 3.818], [0.0, 0.0, 3.818], [4.319, 6.478, 5.344], [4.319, 2.16, 5.344], [0.0, 6.478, 5.344], [0.0, 2.16, 5.344], [6.479, 2.137, 6.888], [6.499, 6.5, 6.869], [2.159, 2.138, 6.889], [2.139, 6.498, 6.871], [6.553, 8.627, 8.438], [2.088, 8.627, 8.438], [2.2, 4.326, 8.409], [6.441, 4.327, 8.402], [4.321, 8.398, 9.891], [-0.001, 4.282, 9.9], [4.324, 5.005, 9.921], [8.64, 8.503, 10.211], [6.865, 1.539, 11.962], [1.773, 1.539, 11.968], [6.891, 6.616, 11.927], [1.753, 6.614, 11.921], [4.319, 6.783, 12.016], [1.532, 4.063, 12.107], [7.107, 4.066, 12.1], [4.318, 1.276, 12.139], [4.314, 3.999, 12.406], [-0.004, 8.383, 13.456], [5.768, 8.355, 13.84], [-0.006, 2.64, 13.904], [2.862, 8.354, 13.839], [-0.001, 5.505, 13.909], [2.9, 5.477, 14.116], [5.726, 5.48, 14.109], [2.875, 2.669, 14.184], [5.755, 2.668, 14.17], [1.382, 4.071, 15.915], [1.378, 1.118, 15.721], [1.393, 7.004, 15.727], [7.252, 4.07, 15.884], [7.258, 1.119, 15.717], [7.246, 7.002, 15.713], [4.318, 4.077, 16.086], [4.319, 1.105, 15.791], [4.318, 6.997, 15.831], [-0.039, 2.527, 17.731], [-0.013, 8.366, 17.788], [-0.03, 5.61, 17.736], [5.835, 2.505, 17.738], [5.791, 8.386, 17.731], [5.838, 5.638, 17.756], [2.824, 2.488, 17.716], [2.85, 8.383, 17.727], [2.822, 5.658, 17.749], [1.406, 4.081, 19.52], [1.405, 1.151, 19.654], [1.42, 6.956, 19.704], [7.197, 4.072, 19.615], [7.2, 1.158, 19.712], [7.199, 6.952, 19.738], [4.33, 4.076, 19.445], [4.345, 1.143, 19.636], [4.33, 6.955, 19.678]]}}, {"contact_face": "(110)", "contact_strains_percent": [0.3, -4.1], "area_angstrom2": 74.6, "formula": "As36In32Nb33Rh33", "electron_barrier_eV": -0.18, "hole_barrier_eV": 0.43, "interface_energy_J_per_m2": 0.74, "rough_electron_barriers_at_the_semiconductors_upper_and_lower_faces_from_the_field_in_its_middle_eV": [-0.11, -0.25], "k_mesh": [4, 4, 1], "largest_force_eV_per_angstrom": 0.107, "relaxation_settled": true, "thickest_mixed_layer_angstrom": 2.4, "contact_atoms": 66, "contact_atoms_over_3.6_angstrom_from_the_semiconductors": 33, "structure_from_the_learned_potential": {"lattice_angstrom": [[8.638, 0.0, 0.0], [0.0, 8.638, 0.0], [4.219, -1.459, 38.947]], "species": ["Rh", "Rh", "Rh", "Rh", "Rh", "Nb", "Nb", "Nb", "Nb", "Nb", "Rh", "Rh", "As", "Rh", "Nb", "As", "Nb", "Rh", "In", "Rh", "As", "As", "Nb", "In", "In", "In", "As", "As", "As", "As", "In", "In", "In", "In", "As", "As", "As", "As", "In", "In", "In", "In", "As", "As", "As", "As", "In", "In", "In", "In", "As", "As", "As", "As", "In", "In", "In", "In", "As", "As", "As", "As", "In", "In", "In", "In", "As", "As", "As", "As", "In", "In", "In", "In", "As", "As", "As", "As", "In", "In", "In", "In", "As", "As", "Nb", "Nb", "Nb", "Nb", "Nb", "Rh", "Rh", "Rh", "As", "As", "Rh", "Rh", "Nb", "Nb", "Nb", "Nb", "Nb", "Rh", "Rh", "Rh", "Nb", "Nb", "Nb", "Nb", "Nb", "Rh", "Rh", "Rh", "Rh", "Rh", "Nb", "Nb", "Nb", "Nb", "Nb", "Rh", "Rh", "Rh", "Rh", "Rh", "Nb", "Nb", "Nb", "Nb", "Nb", "Rh", "Rh", "Rh", "Rh", "Rh"], "cartesian_positions_angstrom": [[5.681, 7.466, -16.029], [3.866, 2.364, -16.039], [7.542, 4.109, -16.09], [0.452, 0.571, -16.0], [2.343, 5.771, -15.99], [1.304, 3.156, -16.071], [6.464, 1.487, -15.921], [5.041, 4.866, -15.924], [8.475, 6.685, -16.009], [3.168, 8.464, -15.636], [6.822, 6.0, -14.078], [1.442, 7.513, -14.052], [3.213, 3.951, -14.104], [1.832, 1.73, -14.019], [0.694, 4.705, -13.837], [5.339, 8.368, -13.698], [7.897, 0.393, -13.615], [4.059, 6.338, -13.852], [6.63, 3.423, -13.653], [4.527, 1.944, -13.41], [0.17, 2.505, -12.322], [8.486, 6.725, -12.302], [6.062, 6.608, -11.697], [2.755, 6.407, -11.505], [2.739, 1.916, -11.364], [5.844, 2.2, -11.058], [2.242, 4.228, -10.011], [6.38, 4.612, -10.0], [6.397, 8.514, -9.943], [2.196, 8.461, -9.878], [0.007, 4.33, -8.527], [8.611, 8.619, -8.415], [4.279, 4.366, -8.354], [4.288, 8.594, -8.294], [4.321, 6.46, -6.798], [4.327, 2.171, -6.873], [-0.0, 6.447, -6.902], [-0.01, 2.179, -6.938], [6.478, 2.16, -5.344], [6.478, 6.478, -5.344], [2.16, 2.16, -5.344], [2.16, 6.478, -5.344], [6.478, 4.319, -3.818], [6.478, 0.0, -3.818], [2.16, 4.319, -3.818], [2.16, 0.0, -3.818], [0.0, 0.0, -2.29], [0.0, 4.319, -2.29], [4.319, 0.0, -2.29], [4.319, 4.319, -2.29], [0.0, 2.16, -0.764], [0.0, 6.478, -0.764], [4.319, 2.16, -0.764], [4.319, 6.478, -0.764], [2.16, 6.478, 0.764], [2.16, 2.16, 0.764], [6.478, 6.478, 0.764], [6.478, 2.16, 0.764], [2.16, 0.0, 2.29], [2.16, 4.319, 2.29], [6.478, 0.0, 2.29], [6.478, 4.319, 2.29], [4.319, 4.319, 3.818], [4.319, 0.0, 3.818], [0.0, 4.319, 3.818], [0.0, 0.0, 3.818], [4.319, 6.478, 5.344], [4.319, 2.16, 5.344], [0.0, 6.478, 5.344], [0.0, 2.16, 5.344], [6.447, 2.208, 6.939], [6.509, 6.438, 6.939], [2.186, 2.134, 6.795], [2.133, 6.516, 6.795], [2.15, 4.324, 8.218], [2.154, 0.007, 8.315], [6.479, 0.005, 8.522], [6.47, 4.322, 8.623], [4.127, 5.094, 9.824], [0.173, 3.573, 9.84], [4.242, 8.371, 9.943], [0.069, 0.308, 9.948], [1.182, 6.185, 10.912], [3.139, 2.476, 10.912], [3.357, 6.762, 12.245], [0.968, 1.904, 12.252], [6.49, 0.006, 12.479], [8.115, 5.07, 12.481], [4.855, 3.596, 12.465], [2.167, 4.333, 12.522], [3.741, 0.73, 12.549], [0.59, 7.928, 12.55], [5.767, 6.07, 12.714], [7.194, 2.591, 12.728], [1.407, 6.119, 14.505], [2.942, 2.546, 14.504], [2.157, 8.658, 14.542], [0.455, 3.573, 14.568], [3.883, 5.075, 14.57], [7.473, 7.006, 14.577], [5.481, 1.642, 14.587], [4.728, 7.682, 14.593], [8.212, 0.963, 14.592], [6.477, 4.321, 14.731], [6.466, 8.655, 16.67], [1.262, 1.791, 16.712], [8.238, 5.245, 16.666], [4.744, 3.407, 16.713], [3.063, 6.842, 16.738], [5.63, 6.047, 16.682], [0.507, 7.83, 16.65], [7.34, 2.606, 16.685], [3.805, 0.804, 16.659], [2.17, 4.322, 16.67], [5.596, 1.736, 18.748], [0.447, 3.443, 18.771], [7.35, 6.936, 18.718], [3.923, 5.188, 18.802], [2.135, 8.606, 18.818], [4.754, 7.774, 18.787], [8.192, 0.854, 18.772], [6.531, 4.352, 18.772], [3.006, 2.57, 18.77], [1.276, 6.036, 18.784], [4.789, 3.496, 20.76], [8.229, 5.16, 20.892], [6.458, 8.663, 20.833], [2.999, 6.899, 20.855], [1.289, 1.655, 20.848], [3.852, 0.842, 20.878], [7.364, 2.611, 20.87], [5.743, 6.107, 20.934], [2.152, 4.296, 20.874], [0.338, 7.729, 20.937]]}, "structure_relaxed_in_r2scan": {"lattice_angstrom": [[8.638, 0.0, 0.0], [0.0, 8.638, 0.0], [4.182, -1.458, 38.9]], "species": ["Rh", "Rh", "Rh", "Rh", "Rh", "Nb", "Nb", "Nb", "Nb", "Nb", "Rh", "Rh", "As", "Rh", "Nb", "As", "Nb", "Rh", "In", "Rh", "As", "As", "Nb", "In", "In", "In", "As", "As", "As", "As", "In", "In", "In", "In", "As", "As", "As", "As", "In", "In", "In", "In", "As", "As", "As", "As", "In", "In", "In", "In", "As", "As", "As", "As", "In", "In", "In", "In", "As", "As", "As", "As", "In", "In", "In", "In", "As", "As", "As", "As", "In", "In", "In", "In", "As", "As", "As", "As", "In", "In", "In", "In", "As", "As", "Nb", "Nb", "Nb", "Nb", "Nb", "Rh", "Rh", "Rh", "As", "As", "Rh", "Rh", "Nb", "Nb", "Nb", "Nb", "Nb", "Rh", "Rh", "Rh", "Nb", "Nb", "Nb", "Nb", "Nb", "Rh", "Rh", "Rh", "Rh", "Rh", "Nb", "Nb", "Nb", "Nb", "Nb", "Rh", "Rh", "Rh", "Rh", "Rh", "Nb", "Nb", "Nb", "Nb", "Nb", "Rh", "Rh", "Rh", "Rh", "Rh"], "cartesian_positions_angstrom": [[5.73, 7.445, -16.029], [3.914, 2.371, -16.034], [7.596, 4.103, -16.054], [0.526, 0.54, -16.012], [2.378, 5.797, -16.018], [1.368, 3.106, -16.09], [6.565, 1.529, -15.886], [5.043, 4.899, -15.997], [8.458, 6.688, -16.087], [3.231, 8.434, -15.65], [6.874, 6.045, -14.094], [1.448, 7.447, -14.091], [3.221, 4.007, -14.152], [1.873, 1.71, -14.02], [0.683, 4.661, -13.922], [5.354, 8.432, -13.724], [7.917, 0.336, -13.686], [4.132, 6.338, -13.868], [6.594, 3.504, -13.632], [4.532, 1.981, -13.412], [0.166, 2.445, -12.384], [8.541, 6.72, -12.272], [6.085, 6.65, -11.794], [2.768, 6.427, -11.534], [2.779, 1.98, -11.346], [5.854, 2.183, -11.068], [2.215, 4.274, -9.998], [6.359, 4.625, -10.031], [6.392, 8.51, -9.924], [2.185, 8.492, -9.888], [-0.035, 4.353, -8.544], [8.605, 8.628, -8.42], [4.284, 4.362, -8.37], [4.284, 8.585, -8.306], [4.317, 6.456, -6.798], [4.325, 2.169, -6.874], [-0.004, 6.458, -6.898], [-0.014, 2.197, -6.938], [6.478, 2.16, -5.344], [6.478, 6.478, -5.344], [2.16, 2.16, -5.344], [2.16, 6.478, -5.344], [6.478, 4.319, -3.818], [6.478, 0.0, -3.818], [2.16, 4.319, -3.818], [2.16, 0.0, -3.818], [0.0, 0.0, -2.29], [0.0, 4.319, -2.29], [4.319, 0.0, -2.29], [4.319, 4.319, -2.29], [0.0, 2.16, -0.764], [0.0, 6.478, -0.764], [4.319, 2.16, -0.764], [4.319, 6.478, -0.764], [2.16, 6.478, 0.764], [2.16, 2.16, 0.764], [6.478, 6.478, 0.764], [6.478, 2.16, 0.764], [2.16, 0.0, 2.29], [2.16, 4.319, 2.29], [6.478, 0.0, 2.29], [6.478, 4.319, 2.29], [4.319, 4.319, 3.818], [4.319, 0.0, 3.818], [0.0, 4.319, 3.818], [0.0, 0.0, 3.818], [4.319, 6.478, 5.344], [4.319, 2.16, 5.344], [0.0, 6.478, 5.344], [0.0, 2.16, 5.344], [6.446, 2.203, 6.944], [6.51, 6.442, 6.945], [2.187, 2.134, 6.82], [2.132, 6.512, 6.82], [2.16, 4.324, 8.236], [2.156, 0.004, 8.351], [6.48, 0.005, 8.522], [6.477, 4.323, 8.578], [4.145, 4.987, 9.908], [0.172, 3.665, 9.902], [4.252, 8.371, 9.995], [0.066, 0.283, 10.003], [1.182, 6.192, 10.967], [3.145, 2.452, 10.957], [3.342, 6.776, 12.288], [0.982, 1.9, 12.286], [6.484, -0.008, 12.554], [8.134, 5.045, 12.579], [4.824, 3.595, 12.58], [2.176, 4.334, 12.591], [3.821, 0.774, 12.596], [0.503, 7.879, 12.592], [5.75, 6.073, 12.728], [7.198, 2.561, 12.734], [1.353, 6.099, 14.544], [2.989, 2.562, 14.543], [2.152, 8.658, 14.488], [0.452, 3.499, 14.625], [3.879, 5.146, 14.651], [7.44, 6.972, 14.627], [5.515, 1.673, 14.661], [4.753, 7.723, 14.639], [8.184, 0.921, 14.63], [6.487, 4.32, 14.729], [6.48, 8.64, 16.723], [1.284, 1.776, 16.717], [8.258, 5.247, 16.681], [4.725, 3.405, 16.723], [3.05, 6.873, 16.749], [5.631, 6.032, 16.68], [0.486, 7.828, 16.66], [7.344, 2.612, 16.689], [3.829, 0.816, 16.662], [2.167, 4.326, 16.678], [5.61, 1.73, 18.75], [0.443, 3.45, 18.755], [7.348, 6.93, 18.729], [3.931, 5.177, 18.771], [2.15, 8.624, 18.83], [4.738, 7.765, 18.766], [8.221, 0.871, 18.756], [6.519, 4.33, 18.74], [3.008, 2.562, 18.761], [1.303, 6.058, 18.765], [4.774, 3.469, 20.707], [8.209, 5.203, 20.805], [6.49, 8.629, 20.799], [2.986, 6.904, 20.841], [1.301, 1.639, 20.859], [3.877, 0.84, 20.853], [7.377, 2.609, 20.83], [5.687, 6.059, 20.864], [2.152, 4.298, 20.812], [0.381, 7.75, 20.921]]}}], "notes_on_the_results": {"notes": ["in cells 1 and 2 the two interfaces together are rich in the semiconductor's anions, as the search could choose among a face's endings and add atoms; a real contact with fewer to draw on could have another barrier", "at electron barriers under 0.11 eV the Fermi level is inside r²SCAN's own conduction band, whose electrons may hold the barrier up", "in 1 of its 2 cells the two crystals have mixed, so the interface isn't abrupt: the barrier there is that of the mixed layer found, and not of the contact's own crystal and face, and the interface energy includes the heat of that reaction, as far as this thin cell and short search let it go", "the search could add or remove atoms at the chemical potentials given, as if from a reservoir, and the interface energy includes what that gained; had the two crystals been their only source, with pure elements left over, the same cells would give 0.92 J/m², or less if those elements reacted in turn"]}, "run_times": ["structure search with the learned potential PET-MAD, 3 runs (63 to 134 atoms): 372 to 849 s each on 16 vCPUs (AMD EPYC).", "r²SCAN relaxation in our DFT code, 2 runs (127 to 134 atoms): 589 to 600 s each on 16 vCPUs (Intel Xeon).", "r²SCAN single point in our DFT code (127 atoms): 1,039 s on 16 vCPUs (AMD EPYC).", "r²SCAN single point in our DFT code (134 atoms): 169 s on 60 vCPUs (Intel Xeon)."]}